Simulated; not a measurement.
{"material": "Na(110) on N-ended Ta₂N(11−21) (ε-Fe₂N structure)", "family": "metal films on conducting carbides and nitrides", "design": {"metal": "Na(110)", "substrate": "Ta2N(11-21):N"}, "interface": "Na(110) on N-ended Ta₂N(11−21) (ε-Fe₂N structure)", "metal_structure": "bcc", "model": "A clean film on a clean face, at 0 K. It is strained to a common cell with at least six of its atoms to a layer, and never to a smaller one or a multiple of that, even where the two lattices match, so it usually meets the face at many different sites. The work of adhesion is the work to part them, or twice the metal's surface energy if that is less. The contact angle follows from it by the Young–Dupré equation.", "method": "r²SCAN+rVV10 with PAW at 450 eV, in the DFT code. The learned potential PET-MAD searched for the face's reconstruction and the film's placing, and DFT relaxed the lowest that it found, with the ceramic's lower half held and the film's outer layers rigid. There is no dipole correction. Each material's crystal and surface energy, and an insulator's band edges, were calculated once beforehand, and aren't among this design's timed runs.", "check_against_measurements": {"summary": "The work of adhesion was compared with published wetting, mostly read at second hand (Samsonov 1980, Xiao 1996, Nicholas 1998, Frage 2002, and others). Nearly all is of liquid drops, whose works were divided by 0.78, the median ratio of the liquids' measured tensions to the calculated surface energies. Only six pairs on these crystals were scored, too few for a verdict. Changes between Ag, Cu, Co and Ni on TiN were 0.89 J/m² off, against 1.68 for predicting none. The one change of substrate was 2.7 J/m² off, against a single doubtful angle for Co on ZrN, so the least change is supported only for a change of metal. On TiN and TiC, Ag, Cu, Co and Sn came out 0.5 to 1.2 J/m² too high. Pairs that reacted in the laboratory or were disputed were left out, though some are allowed here, such as Co on TiC. The angle was not scored, and the height is unchecked. Those six are all on the rock salt structure. Two that were found later, Cu on Mo₂C and Ag on Ti₂SnC, were missed by 0.1 and 0.2 J/m². The second was calculated to wet fully, so its value is just twice silver's surface energy. The other structures are unchecked, as are films of Sb, Bi and compounds.", "properties": {"work of adhesion": {"bar": "missed, with an error in a change of 1.30 J/m² where at most 0.45 was allowed, on 4 independent changes where 8 were needed", "least_change_taken_as_resolved": "1.5 J/m²"}}}, "warnings": ["This face's ending names its highest atoms, or an ionic crystal's highest cation, which needn't make up its whole outer plane.", "To fit the cell, the film is strained by over 7% in one direction, far more than a thick film would hold. The work to part is that strained film's, while the metal's surface energy, which sets the contact angle and caps the work of adhesion, is the unstrained one."], "caution": "Some of these results are doubtful; see the notes after them.", "work_of_adhesion_J_per_m2": 0.53, "work_to_part_J_per_m2": 0.89, "work_to_part_before_sides_relax_J_per_m2": 0.98, "work_to_part_by_PET_MAD_J_per_m2": 0.84, "given_back_as_sides_relax_J_per_m2": {"film": 0.05, "ceramic": 0.04}, "contact_angle_degrees": 0, "metal_surface_energy_J_per_m2": 0.26, "ceramic_surface_energy_mean_of_both_faces_J_per_m2": 2.89, "first_layer_above_highest_ceramic_atom_angstrom": 1.81, "first_layer_to_nearest_ceramic_atom": {"Na–Ta": {"least_angstrom": 3.23, "mean_angstrom": 3.31, "film_atoms": 8, "film_atoms_near_the_least": 8, "near_means_within_angstrom": 0.35}, "Na–N": {"least_angstrom": 2.41, "mean_angstrom": 2.52, "film_atoms": 8, "film_atoms_near_the_least": 8, "near_means_within_angstrom": 0.35}}, "in_the_top_angstrom_of_a_cell_of_the_bare_face": "4 N and 3 Ta", "area_angstrom2": 102.1, "film_principal_strains": [0.0744, -0.0517], "angle_as_laid_between_film_shortest_in_plane_bond_and_face_shortest_repeat_degrees": 0.0, "k_mesh": [4, 2, 1], "crystals": ["Ta₂N is indexed in P-31m, with a = 5.279 Å, c = 4.921 Å, as DFT relaxed it. It started from the Materials Project's entry mp-1079438, which PET-MAD relaxed first."], "structure_relaxed_by_PET_MAD": {"cell_angstrom": [[7.217, 0.0, 0.0], [2.849, 14.149, 0.0], [0.0, 0.0, 30.037]], "elements": ["Ta", "Ta", "Ta", "Ta", "Ta", "Ta", "N", "N", "Ta", "Ta", "Ta", "Ta", "Ta", "Ta", "N", "N", "N", "N", "Ta", "Ta", "Ta", "Ta", "Ta", "Ta", "N", "N", "Ta", "Ta", "Ta", "Ta", "Ta", "Ta", "N", "N", "N", "N", "Ta", "Ta", "Ta", "Ta", "Ta", "Ta", "N", "N", "Ta", "Ta", "Ta", "Ta", "Ta", "Ta", "N", "N", "N", "N", "Ta", "Ta", "Ta", "Ta", "Ta", "Ta", "N", "N", "Ta", "Ta", "Ta", "Ta", "Ta", "Ta", "N", "N", "N", "N", "Na", "Na", "Na", "Na", "Na", "Na", "Na", "Na", "Na", "Na", "Na", "Na", "Na", "Na", "Na", "Na", "Na", "Na", "Na", "Na", "Na", "Na", "Na", "Na", "Na", "Na", "Na", "Na", "Na", "Na", "Na", "Na"], "positions_angstrom": [[5.106, 4.09, 5.674], [6.53, 11.165, 5.674], [3.019, 6.564, 5.656], [4.444, 13.639, 5.656], [6.937, 1.785, 5.663], [8.361, 8.86, 5.663], [1.862, 1.575, 5.519], [3.287, 8.65, 5.519], [2.045, 3.654, 5.948], [3.469, 10.729, 5.948], [3.994, 1.327, 5.938], [5.418, 8.402, 5.938], [7.42, 6.055, 5.875], [8.844, 13.13, 5.875], [7.181, 3.943, 5.5], [8.605, 11.017, 5.5], [3.555, 4.91, 6.831], [4.979, 11.984, 6.831], [1.729, 1.43, 7.822], [3.154, 8.504, 7.822], [7.042, 3.779, 7.852], [8.466, 10.854, 7.852], [5.095, 6.152, 7.803], [6.52, 13.227, 7.803], [7.208, 5.921, 7.96], [8.632, 12.996, 7.96], [5.968, 0.986, 8.215], [7.393, 8.061, 8.215], [2.098, 5.686, 8.199], [3.522, 12.761, 8.199], [4.06, 3.332, 8.212], [5.484, 10.407, 8.212], [3.608, 6.893, 9.187], [5.033, 13.968, 9.187], [7.47, 2.177, 9.187], [8.894, 9.252, 9.187], [7.068, 5.788, 10.138], [8.491, 12.861, 10.136], [3.639, 1.09, 10.163], [5.063, 8.164, 10.164], [1.715, 3.392, 10.18], [3.138, 10.467, 10.178], [3.846, 3.189, 10.382], [5.269, 10.262, 10.382], [4.074, 5.281, 10.536], [5.497, 12.355, 10.534], [5.979, 2.883, 10.605], [7.402, 9.957, 10.605], [0.673, 0.533, 10.521], [2.097, 7.607, 10.524], [7.637, 4.201, 13.67], [9.06, 11.282, 13.667], [5.613, 6.565, 11.468], [7.037, 13.639, 11.466], [3.688, 2.981, 12.531], [5.109, 10.054, 12.532], [1.761, 5.367, 12.585], [3.182, 12.441, 12.578], [5.672, 0.632, 12.464], [7.094, 7.706, 12.471], [0.571, 0.416, 12.768], [1.995, 7.491, 12.77], [0.872, 2.514, 12.707], [2.288, 9.59, 12.706], [2.692, 0.158, 12.827], [4.115, 7.233, 12.827], [6.008, 4.873, 12.736], [7.427, 11.945, 12.731], [4.196, 1.392, 13.668], [5.614, 8.468, 13.671], [3.837, 5.082, 12.866], [5.257, 12.156, 12.862], [11.301, 8.922, 15.634], [14.549, 9.362, 15.284], [12.424, 12.318, 15.438], [16.043, 12.641, 15.631], [12.789, 15.963, 15.632], [8.792, 16.436, 15.253], [13.934, 19.398, 15.459], [10.35, 19.585, 15.7], [12.341, 7.254, 18.578], [8.733, 7.428, 18.438], [13.541, 10.828, 18.579], [9.945, 10.86, 18.586], [14.609, 14.379, 18.558], [10.96, 14.397, 18.404], [16.279, 17.827, 18.635], [12.681, 17.94, 18.64], [10.577, 9.016, 21.561], [14.186, 9.016, 21.561], [12.192, 12.554, 21.561], [15.8, 12.554, 21.561], [13.806, 16.091, 21.561], [10.198, 16.091, 21.561], [15.42, 19.629, 21.561], [11.812, 19.629, 21.561], [11.574, 7.248, 24.537], [7.966, 7.248, 24.537], [13.189, 10.785, 24.537], [9.58, 10.785, 24.537], [14.803, 14.322, 24.537], [11.195, 14.322, 24.537], [16.417, 17.86, 24.537], [12.809, 17.86, 24.537]]}, "structure_relaxed_by_DFT": {"cell_angstrom": [[7.217, 0.0, 0.0], [2.849, 14.149, 0.0], [0.0, 0.0, 30.037]], "elements": ["Ta", "Ta", "Ta", "Ta", "Ta", "Ta", "N", "N", "Ta", "Ta", "Ta", "Ta", "Ta", "Ta", "N", "N", "N", "N", "Ta", "Ta", "Ta", "Ta", "Ta", "Ta", "N", "N", "Ta", "Ta", "Ta", "Ta", "Ta", "Ta", "N", "N", "N", "N", "Ta", "Ta", "Ta", "Ta", "Ta", "Ta", "N", "N", "Ta", "Ta", "Ta", "Ta", "Ta", "Ta", "N", "N", "N", "N", "Ta", "Ta", "Ta", "Ta", "Ta", "Ta", "N", "N", "Ta", "Ta", "Ta", "Ta", "Ta", "Ta", "N", "N", "N", "N", "Na", "Na", "Na", "Na", "Na", "Na", "Na", "Na", "Na", "Na", "Na", "Na", "Na", "Na", "Na", "Na", "Na", "Na", "Na", "Na", "Na", "Na", "Na", "Na", "Na", "Na", "Na", "Na", "Na", "Na", "Na", "Na"], "positions_angstrom": [[5.106, 4.09, 5.674], [6.53, 11.165, 5.674], [3.019, 6.564, 5.656], [4.444, 13.639, 5.656], [6.937, 1.785, 5.663], [8.361, 8.86, 5.663], [1.862, 1.575, 5.519], [3.287, 8.65, 5.519], [2.045, 3.654, 5.948], [3.469, 10.729, 5.948], [3.994, 1.327, 5.938], [5.418, 8.402, 5.938], [7.42, 6.055, 5.875], [8.844, 13.13, 5.875], [7.181, 3.943, 5.5], [8.605, 11.017, 5.5], [3.555, 4.91, 6.831], [4.979, 11.984, 6.831], [1.729, 1.43, 7.822], [3.154, 8.504, 7.822], [7.042, 3.779, 7.852], [8.466, 10.854, 7.852], [5.095, 6.152, 7.803], [6.52, 13.227, 7.803], [7.208, 5.921, 7.96], [8.632, 12.996, 7.96], [5.968, 0.986, 8.215], [7.393, 8.061, 8.215], [2.098, 5.686, 8.199], [3.522, 12.761, 8.199], [4.06, 3.332, 8.212], [5.484, 10.407, 8.212], [3.608, 6.893, 9.187], [5.033, 13.968, 9.187], [7.47, 2.177, 9.187], [8.894, 9.252, 9.187], [7.056, 5.766, 10.137], [8.479, 12.839, 10.135], [3.661, 1.072, 10.149], [5.086, 8.147, 10.15], [1.722, 3.393, 10.185], [3.145, 10.467, 10.186], [3.84, 3.186, 10.412], [5.262, 10.26, 10.413], [4.064, 5.292, 10.537], [5.486, 12.366, 10.536], [5.971, 2.896, 10.577], [7.394, 9.97, 10.577], [0.683, 0.546, 10.519], [2.107, 7.62, 10.52], [7.663, 4.265, 13.665], [9.083, 11.343, 13.665], [5.603, 6.567, 11.462], [7.026, 13.641, 11.46], [3.699, 2.989, 12.543], [5.12, 10.064, 12.544], [1.756, 5.399, 12.582], [3.175, 12.474, 12.579], [5.642, 0.675, 12.426], [7.066, 7.75, 12.433], [0.535, 0.432, 12.76], [1.959, 7.507, 12.761], [0.812, 2.552, 12.689], [2.231, 9.628, 12.69], [2.641, 0.196, 12.795], [4.065, 7.272, 12.795], [6.02, 4.851, 12.689], [7.44, 11.924, 12.687], [4.204, 1.362, 13.67], [5.62, 8.439, 13.672], [3.842, 5.114, 12.817], [5.262, 12.188, 12.815], [11.253, 8.895, 15.607], [14.533, 9.429, 15.294], [12.384, 12.318, 15.416], [15.999, 12.765, 15.598], [12.735, 15.938, 15.604], [8.756, 16.494, 15.273], [13.898, 19.402, 15.424], [10.294, 19.778, 15.637], [12.29, 7.242, 18.521], [8.68, 7.473, 18.431], [13.554, 10.843, 18.504], [9.967, 10.881, 18.517], [14.609, 14.381, 18.525], [10.978, 14.414, 18.368], [16.341, 17.83, 18.55], [12.761, 17.959, 18.561], [10.578, 9.008, 21.509], [14.186, 9.008, 21.509], [12.192, 12.546, 21.509], [15.801, 12.546, 21.509], [13.807, 16.083, 21.509], [10.198, 16.083, 21.509], [15.421, 19.62, 21.509], [11.813, 19.62, 21.509], [11.575, 7.24, 24.486], [7.967, 7.24, 24.486], [13.189, 10.777, 24.486], [9.581, 10.777, 24.486], [14.804, 14.314, 24.486], [11.195, 14.314, 24.486], [16.418, 17.852, 24.486], [12.81, 17.852, 24.486]]}, "work_of_adhesion_is_capped": "The calculated work to part is larger than the metal's own work of cohesion, so the work of adhesion is the latter. The work to part is the interface's, and a margin of under about 0.1 J/m² doesn't settle which would break first.", "notes_on_the_results": {"warnings": ["The first layer's atoms have moved sideways against one another by 0.9 Å in rms, so that layer has turned or rearranged under the rest of the film, and the results are for that structure. In PET-MAD this placing takes 0.84 J/m² to part, against a median of 0.84 for all 16."]}, "run_times": ["search of a film's placings with PET-MAD (104 atoms): 53 s on 16 vCPUs (AMD EPYC).", "r²SCAN+rVV10 relaxation of a slab, 5 runs (32 to 104 atoms): 24 to 210 s each on 16 vCPUs (AMD EPYC, Intel Xeon)."]}